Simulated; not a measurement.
{"formula": "BaSrRhO4", "space_group": "I4mm", "property": "magnetic ground state among collinear orders", "method": {"name": "r²SCAN", "program": "dft", "known_error": "On oxides and halides that come out as metals without a U in our tests, it told rightly whether a magnet has a net moment or is an antiferromagnet in 25 of 44, and gave moments to 32 of 38 that have no magnetic order. Its competing phases and elements may have used any of our builds. Put on one zero, their energies agreed within 0.13 meV per atom in nine of ten, but about one magnetic run in fifty ended in another state."}, "notes": ["The moments are spins alone, and a site's is that within a sphere whose radius is about 0.4 of its atom's shortest bond. That holds only a third to three quarters of a 4d or 5d ion's spin.", "A label such as O1 counts that element's sites, in the structure's order.", "Without a U, r²SCAN can turn an insulating oxide or halide with moments into a metal.", "r²SCAN can give a metal moments that are too large, or that the real one lacks, and can choose the wrong order."], "caution": "Some of these results are doubtful; see the notes after them.", "values": {"magnetic_order": "ferromagnetic", "kind_of_order_is_decided_in_this_method": false, "net_moment_μB_per_formula_unit": 1.07, "magnetisation_T": 0.12, "site_moments_μB": {"Rh": 0.56, "O1": 0.04, "O3": 0.16}, "spin_polarisation_at_fermi_level_percent": -92, "list_of_orders": [{"order": "parallel spins", "energy_meV_per_magnetic_atom": 0}, {"order": "spins opposed in none of the Rh–Rh pairs at 3.95 Å and all at 7.07 Å", "energy_meV_per_magnetic_atom": 0.6}, {"order": "spins opposed in 1/4 of the Rh–Rh pairs at 3.95 Å and 1/4 at 7.07 Å", "energy_meV_per_magnetic_atom": 23}, {"order": "spins opposed in half of the Rh–Rh pairs at 3.95 Å and half at 7.07 Å (0.4 μB on Rh)", "energy_meV_per_magnetic_atom": 37}]}, "structure": {"cell": {"a": 3.945, "c": 13.002}, "sites": [["Ba", "2a", 0, 0, 0], ["Sr", "2a", 0, 0, 0.2898], ["Rh", "2a", 0, 0, 0.6474], ["O", "2a", 0, 0, 0.4875], ["O", "2a", 0, 0, 0.8039], ["O", "4b", 0, 0.5, 0.1552]], "relaxed_in": "r²SCAN", "starting_structure": "a calculated one from the Alexandria database"}, "ground_state": {"method": "r²SCAN", "program": "dft", "energy_above_hull_meV_per_atom": 32}, "notes_on_the_results": {"notes": ["By their coarse meshes of k-points, the list's energies can be several meV off.", "The polarisation is averaged over about 0.1 eV, and is negative since it favours the minority spin.", "The magnetic order is undecided, since the lowest states are too close to rank with confidence. One of them has opposed spins and no net moment, and the values are for another. The pairs that O bridges at over 140° are Rh–O–Rh at 3.94 Å (174°).", "This is the lowest state found from eight collinear starts. The list's distances and energies, per Rh, are from rougher runs with fewer k-points, on the structure relaxed from parallel spins. With the two compared states relaxed and with the full k-points, the best other state lies 0.5 meV per Rh higher. The list leaves out the state without moments, which lies at +69.", "The ground state leaves out spin–orbit coupling, which is strong on Rh, and can change or remove the moments, and with them the order and any gap."]}}